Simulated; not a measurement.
{"formula": "ZnMo2O4", "space_group": "Fd-3m", "property": "band gap", "method": {"name": "HSE06, without phonons or spin–orbit coupling", "program": "dft", "known_error": "In our one test on a magnet of a 4d or 5d metal HSE06's gap was about 2 eV wider than the measured one, and in 44 magnetic insulators of 3d metals it missed by 0.7 eV on average."}, "notes": ["Whether the gap is direct is judged in the zone of the magnetic cell, which is twice as large as the crystal's primitive cell and folds its bands.", "An atomic sphere holds only a third to three quarters of a 4d or 5d ion's spin.", "The remaining notes are on the crystal's structure and ground state.", "The gap in r²SCAN+U may be too narrow, but a U on Mo or W can also open a gap in a crystal that is really a metal.", "r²SCAN+U can choose the wrong magnetic order, or give one to a crystal that really has none."], "caution": "Some of these results are doubtful; see the notes after them.", "values": {"band_gap_eV": 2.45, "gap_type": "indirect", "least_direct_gap_eV": 2.48, "sizes_of_the_largest_moments_within_atomic_spheres_μB": {"Mo": 1.65}}, "structure": {"origin_choice": 2, "cell": {"a": 8.763}, "sites": [["Zn", "8a", 0.125, 0.125, 0.125], ["Mo", "16d", 0.5, 0.5, 0.5], ["O", "32e", 0.2558, 0.2558, 0.2558]], "relaxed_in": "r²SCAN+U (U = 2.7 eV on Mo)", "starting_structure": "a calculated one from the Alexandria database"}, "ground_state": {"method": "r²SCAN+U", "program": "dft", "energy_above_hull_meV_per_atom": 0, "band_gap_eV": 2.44, "magnetic_order": "antiferromagnetic"}, "notes_on_the_results": {"notes": ["HSE06 can hold up moments and open a false gap in a compound of a 4d or 5d metal that is really a metal, as many ruthenates and molybdates are.", "The remaining notes are on the crystal's structure and ground state.", "In its magnetic order, a distortion strains the crystal by up to 0.9% and shifts atoms by up to 0.04 Å, which is averaged out in the structure that is given.", "A U works against bonds between atoms of Mo or W, and favours moments in their place. In this crystal, atoms of Mo or W have moments, and their polyhedra share edges or faces. Not all such neighbours really bond. But if these do, their moments, their couplings and the gap may be false, and a form with shorter bonds may be more stable. An oxide may also seem much more stable than it is: of 36 with such moments, the U lowered the energy above the hull in 28, and by over 100 meV per atom in 11."]}, "run_times": {"this_property": ["HSE06 single point with band energies (28 atoms, 32 k-points, bands at 2 k-points, spin-polarised): 85 s on 16 vCPUs (AMD EPYC).", "PBEsol+U single point (28 atoms, 8 k-points, spin-polarised): 6 s on 4 vCPUs (AMD EPYC).", "HSE06 single point (28 atoms, 32 k-points, spin-polarised): 39 s on 16 vCPUs (AMD EPYC).", "Together these used 33 vCPU-minutes."]}}